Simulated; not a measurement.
{"film": "amorphous In₂O₃", "defect": "one added H", "method": "Plane-wave PAW DFT in VASP 6.6.1, with the potentials In_d, Ga_d_GW, Zn, O and H, at 450 eV, in a periodic amorphous cell of about 72 metal atoms, made self-consistent at the one k-point (¼, ¼, ¼). Each run begins with a rough one in PBEsol, which in a charged cell gives a BRMIX warning, as it starts from neutral atoms. Every run is a single point at a structure that r²SCAN relaxed in our DFT code, in a cell that a learned potential had quenched. A defect's structure is a minimum from a search about one site. It needn't be the lowest there, nor its charge the stable one. The cell has one defect for about 100 O, and a uniform background cancels any charge. Its O are matched to the perfect film's by the least movement, which also names any vacant site, and a distance from the defect is from the nearest of that site and its H. r²SCAN and LAK are meta-GGAs, and HSE06 is a screened hybrid. A shift is a core electron's binding energy, as XPS sees it, less its element's mean in the perfect cell. An initial-state shift has no hole, and is that of the depth of r²SCAN's 1s level, for the metals too. A shift with the hole comes from the cost in total energy of taking an electron from one atom's O 1s, In 3d, Ga 2p or Zn 2p shell and out of the cell, while the valence electrons relax, without spin, and the atoms and the other core electrons are held. That cost less the 1s level's depth is set against its mean over eight O, or two atoms of that metal, drawn at random from the perfect cell, and the difference is added to the initial-state shift. A defect's cell is aligned with the perfect one on the levels of the half of the atoms that lie furthest from the defect. The atoms described are any hydroxyl's O, the nearest metal to any H on metal and, where electrons are trapped, the nearby metal or pair of metals whose spheres gain most s electrons in r²SCAN. Beside an H, those must also match the metals that hold the electrons in our DFT code. If that leaves no O or no metal, the most changed one is added, which is that within 4 Å whose 1s level the defect moves most, up or down. In, Ga and Zn count as bonded to O within 2.65, 2.35 and 2.5 Å, and to H within 2.45, 2.2 and 2.25, and H to O within 1.3.", "film's_making": "The film is modelled by 7 cubic, periodic and stoichiometric cells of 180 atoms, with no surface and no hydrogen of their own. A learned potential cooled each from a melt, at 30 K/ps from 1,900 to 700 K, at no pressure. Most compositions were cooled more slowly, but those like this one then tend to crystallise. 5 more of this film's cells were dropped for beginning to crystallise. r²SCAN relaxed the cells to zero pressure, though a cube keeps a shear stress of about 1 GPa, and aged them: it put a vacancy (neutral, and +2) or a proton at each O, or a hydride beside each metal atom, relaxed, undid that and relaxed again, and kept any form that was over 0.04 eV lower with no O–O or metal–metal bond. A wider search can still find lower ones. A sputtered or ALD film isn't made so, and its structure may differ.", "known_errors": "An initial-state shift can have the wrong sign beside a defect: in our first 450 or so defects, r²SCAN's hole added 0.4 to 1.0 eV at a hydroxyl, and took 0.3 to 1.0 eV from a metal with trapped electrons, 0.2 ± 0.1 from a hydride's metal and 0.1 ± 0.2 from an O beside a vacancy. Beside a charged defect that was alone, with no free carriers, the shifts would be roughly 0.2 eV higher for each positive charge and lower for each negative one, which can be 100% of them, and that isn't added. The few drawn atoms leave the zero of the shifts with a hole unsure by about 0.04 eV, or 8% of a shift of 0.5 eV. In five defects' cells, a cutoff of 600 eV or four k-points moved r²SCAN's shifts by at most 0.01 eV, or 2% of their mean size. Between gases, such shifts were within about 5% of those of PySCF with all electrons, though each metal had only two or three gases. No larger cell was tried, and no second code has repeated a film.", "lab_check": "Against hydroxyls' measured O 1s shifts in eight crystalline hydroxides and oxyhydroxides, r²SCAN's were 14% (0.16 eV) off on average, mostly too small, which passes our bar of 25%. LAK's and HSE06's were 12% off. In amorphous InGaZnO₄, ZnGa₂O₄ and ZnAl₂O₄, seven separations of O 1s from a metal's line, less the same in that metal's own oxide, were 92% (0.23 eV) off in r²SCAN, which misses that bar, though the sources themselves scatter by 0.1 to 0.3 eV. The shifts of metal–metal bonds in GaSe and InSe had the right sign and were 33% too small, but are too few for a test. No shift at a vacancy or a hydride was checked.", "series": "XPS shifts: added H atoms in amorphous In₂O₃", "cell": {"name": "cell 6, site 162", "atoms_with_no_defect": "In72 O108", "side_Å": 13.45, "film's_density_g/cm³": 6.77}, "charge": "−1", "hydrogen_is": "H on metal", "atoms_within_4_Å_of_the_defect_or_described_below,_by_their_numbers_in_this_cell,_xyz_in_Å": "H 180: 0.00 0.00 0.00; In 31: 1.59 0.97 0.40; In 53: -1.16 1.02 -1.20; O 120: -0.70 -0.75 -2.23; O 157: 0.07 2.51 -0.16; O 92: 0.31 -2.36 0.92; O 130: 0.90 0.37 2.40; O 81: 2.10 0.37 -1.64; In 59: 1.30 -1.52 -2.10; O 100: -2.24 -0.74 1.79; O 162: -2.68 1.76 0.01; In 43: -1.78 -2.60 1.04; In 22: 1.76 -1.65 2.41; O 93: 3.23 -0.45 1.14; In 0: -1.08 -0.07 3.38; O 144: -2.96 -1.98 -0.65; O 132: -0.91 1.89 -3.10; In 40: -1.16 3.27 1.45; O 122: -1.83 1.80 2.85; In 64: -1.76 -2.67 -2.24; O 171: 0.17 -3.43 -1.88; O 102: 3.06 2.37 0.87", "about_this_form": ["This form is a minimum in r²SCAN, but not in HSE06. Relaxing it in HSE06 in our DFT code led to another structure, with a move of 0.7 Å. All values here, HSE06's included, are at r²SCAN's structure.", "This form came from a search for H on metal, which usually isn't the lowest at this charge: in r²SCAN a hydroxyl beside a metal–metal bond is often lower."], "atoms": [{"line": "O 1s of atom 157", "is": "the most changed O within 4 Å", "neighbours_(and_how_many_O_each_metal_has)": "In at 2.08 Å (5 O), In at 2.16 Å (6 O), In at 2.20 Å (4 O), In at 2.24 Å (5 O)", "from_the_defect_Å": 2.52, "in_the_perfect_film": "In at 2.16 Å (5 O), In at 2.17 Å (5 O), In at 2.21 Å (5 O), In at 2.22 Å (6 O)", "moved_from_there_Å": 0.27, "initial-state_shift_in_r²SCAN_eV": 0.16, "of_which_the_change_from_the_perfect_film_eV": -0.57, "shift_with_the_hole_eV": {"r²SCAN": 0.15, "LAK": 0.14, "HSE06": 0.14}}, {"line": "In 3d of atom 31", "is": "the nearest metal to an H on metal", "neighbours": "O at 2.08, 2.19, 2.20, 2.24 and 2.29 Å; H at 1.90 Å; nearest metal In at 3.18 Å", "from_the_defect_Å": 1.9, "in_the_perfect_film": "O at 2.06, 2.11, 2.13, 2.17 and 2.26 Å; nearest metal In at 3.22 Å", "moved_from_there_Å": 0.13, "initial-state_shift_in_r²SCAN_eV": -0.06, "of_which_the_change_from_the_perfect_film_eV": -0.33, "shift_with_the_hole_eV": {"r²SCAN": -0.22, "LAK": -0.24, "HSE06": -0.24}}], "other_atoms_within_4_Å": {"columns": "the atom (and its neighbours), its distance from the defect in Å, its initial-state shift in r²SCAN, and the change in that from the perfect film, in eV", "rows": ["In 53 (4 O and 1 H, was 5 O) 1.96 0.10 -0.25", "O 120 (In4) 2.46 0.08 -0.41", "O 92 (In3) 2.55 -0.22 -0.20", "O 130 (In4) 2.59 -0.15 -0.33", "O 81 (In3) 2.69 -0.01 -0.33", "In 59 (5 O) 2.90 0.24 -0.02", "O 100 (In3) 2.96 -0.64 -0.15", "O 162 (In4) 3.21 0.01 -0.27", "In 43 (5 O) 3.31 -0.19 -0.08", "In 22 (6 O) 3.41 0.20 -0.12", "O 93 (In4) 3.45 0.14 -0.14", "In 0 (6 O) 3.55 -0.53 -0.04", "O 144 (In3) 3.62 -0.07 -0.11", "O 132 (In4) 3.75 -0.34 -0.19", "In 40 (6 O) 3.76 -0.06 -0.03", "O 122 (In3) 3.83 -0.64 -0.01", "In 64 (5 O) 3.90 0.09 -0.17", "O 171 (In4) 3.91 -0.11 -0.03", "O 102 (In3) 3.96 -0.34 -0.13"]}, "initial-state_shifts_in_r²SCAN_of_the_cell's_108_O": {"mean_change_from_the_perfect_film_of_the_13_within_4_Å_eV": -0.22, "greatest_eV": {"here": 0.74, "at_the_same_sites_in_the_perfect_film": 0.74}, "number_over_+0.8_eV": {"here": 0, "at_the_same_sites_in_the_perfect_film": 0}}, "rough_addition_to_the_shifts_beside_the_defect_if_it_were_alone,_with_no_background_or_free_carriers,_as_a_point_charge_in_the_film's_calculated_static_permittivity_eV": -0.16, "mean_seconds_for_one_hole_on_16_vCPUs,_with_the_last_two_starting_from_r²SCAN's_orbitals": {"the start in PBEsol": 251, "r²SCAN": 384, "LAK": 571, "HSE06": 2405}, "run_times": ["r²SCAN ground state, with core levels and field gradients, in VASP, 2 runs (180 to 181 atoms): 550 to 847 s each on 16 vCPUs (AMD EPYC).", "single points with a core hole in r²SCAN, then LAK, then HSE06, in VASP, 2 runs (181 atoms): 3,284 to 3,940 s each on 16 vCPUs (AMD EPYC).", "LAK ground state, with core levels and field gradients, in VASP (181 atoms): 698 s on 16 vCPUs (AMD EPYC).", "HSE06 ground state, with core levels and field gradients, in VASP (181 atoms): 4,779 s on 16 vCPUs (Intel Xeon)."]}